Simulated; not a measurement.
{"formula": "C17H12Br2N4O2S", "space_group": "P-1", "property": "Bader charges", "method": {"name": "r²SCAN+rVV10, with Bader's analysis of the density", "program": "our DFT code", "known_error": "In our tests on over 100 crystals, our DFT code's and VASP's mean charges of an element differed by 0.01 e in the median, and by about 0.3 e at most, in perchlorates, where our DFT code's match a calculation with all the electrons."}, "notes": ["Sites are numbered by element in the order of the structure's list, and are given only where an element's atoms differ by 0.05 e or more.", "A Bader charge is not an oxidation state: in a salt it's usually smaller, and in an alloy it also counts how the atoms share the space.", "Our own script averages the atoms' charges, and gives any maximum of the density on a bond between two like atoms of a non-metal or metalloid to those atoms.", "The remaining notes are on the crystal's structure and ground state.", "In a crystal of molecules, the gap in r²SCAN+rVV10 was typically 35 to 45% narrower than by G₀W₀ in our tests."], "structure": {"cell": {"a": 7.655, "b": 7.831, "c": 14.579, "alpha": 95.79, "beta": 93.96, "gamma": 99.45}, "sites": [["C", "2i", 0.0157, 0.2945, 0.4127], ["C", "2i", 0.0386, 0.1157, 0.762], ["C", "2i", 0.0358, 0.6105, 0.6567], ["C", "2i", 0.0613, 0.9866, 0.8194], ["C", "2i", 0.0736, 0.0735, 0.1202], ["C", "2i", 0.0882, 0.4466, 0.2832], ["C", "2i", 0.1683, 0.1716, 0.7046], ["C", "2i", 0.1858, 0.2551, 0.4234], ["C", "2i", 0.183, 0.4841, 0.9343], ["C", "2i", 0.2147, 0.911, 0.8167], ["C", "2i", 0.26, 0.4086, 0.292], ["C", "2i", 0.2705, 0.3433, 0.9648], ["C", "2i", 0.3079, 0.3129, 0.3625], ["C", "2i", 0.3188, 0.0939, 0.7035], ["C", "2i", 0.331, 0.1203, 0.0327], ["C", "2i", 0.3424, 0.9625, 0.7579], ["C", "2i", 0.3939, 0.4672, 0.2276], ["H", "2i", 0.0506, 0.5188, 0.2278], ["H", "2i", 0.0819, 0.8278, 0.2393], ["H", "2i", 0.0406, 0.4392, 0.9179], ["H", "2i", 0.1508, 0.2717, 0.6605], ["H", "2i", 0.1705, 0.5847, 0.665], ["H", "2i", 0.2001, 0.5946, 0.9882], ["H", "2i", 0.2222, 0.1802, 0.4779], ["H", "2i", 0.2333, 0.8107, 0.8605], ["H", "2i", 0.244, 0.5274, 0.8734], ["H", "2i", 0.4421, 0.2852, 0.3699], ["H", "2i", 0.4396, 0.6111, 0.1281], ["H", "2i", 0.4573, 0.8991, 0.7542], ["O", "2i", 0.3389, 0.5681, 0.1679], ["O", "2i", 0.4592, 0.5754, 0.7704], ["N", "2i", 0.064, 0.2053, 0.0731], ["N", "2i", 0.2091, 0.2288, 0.0244], ["N", "2i", 0.4227, 0.3036, 0.9401], ["N", "2i", 0.4632, 0.1637, 0.9825], ["S", "2i", 0.2592, 0.9681, 0.1053], ["Br", "2i", 0.1518, 0.7859, 0.5045], ["Br", "2i", 0.4961, 0.1663, 0.6244]], "relaxed_in": "r²SCAN+rVV10", "starting_structure": "a measured one from the Crystallography Open Database"}, "values": {"mean_charges_e": {"C": 0.23, "H": 0.13, "O": -1.25, "N": -0.8, "S": 0.39, "Br": -0.09}, "charges_of_unlike_sites_e": {"C1": -0.12, "C2": -0.03, "C3": 0.02, "C4": 0.02, "C5": 0.49, "C6": -0.02, "C7": 0.03, "C8": 0.02, "C9": 0.01, "C10": 0.0, "C11": -0.02, "C12": 1.05, "C13": -0.02, "C14": -0.11, "C15": 0.88, "C16": 0.04, "C17": 1.66, "H1": 0.07, "H2": 0.07, "H3": 0.05, "H4": 0.09, "H5": 0.1, "H6": 0.07, "H7": 0.09, "H8": 0.1, "H9": 0.1, "H10": 0.09, "H11": 0.64, "H12": 0.1, "N1": -0.72, "N2": -0.94, "N3": -0.79, "N4": -0.74}, "mean_basin_volumes_Å3": {"C": 9.8, "H": 5.9, "O": 17.6, "N": 12.5, "S": 23.7, "Br": 36.6}}, "ground_state": {"method": "r²SCAN+rVV10", "program": "our DFT code", "energy_above_hull_meV_per_atom": 321, "magnetic_order": "none"}, "notes_on_the_results": {"notes": ["The remaining notes are on the crystal's structure and ground state.", "Its volume ends 7% smaller than in the measured structure from which it began. The calculation leaves out thermal and zero-point expansion."]}, "run_times": {"this_property": ["Our DFT code, r²SCAN+rVV10 single point with Bader charges (76 atoms, 50 k-points): 88 s on 16 vCPUs (Intel Xeon)."]}}